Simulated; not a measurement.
{"formula": "ScNb5Ru6", "space_group": "P2/m", "property": "electric field gradients and quadrupole couplings", "method": {"name": "r²SCAN", "program": "dft", "known_error": "In our tests on 74 crystals, 83 quadrupole couplings of various elements lay typically 10% from the measured ones, and within 25% four times in five, though small ones can be far off."}, "caution": "Some of these results are doubtful; see the notes after them.", "values": {"sites": null}, "structure": {"cell": {"a": 4.483, "b": 6.187, "c": 7.08, "beta": 105.15}, "sites": [["Sc", "1a", 0, 0, 0], ["Nb", "1b", 0, 0.5, 0], ["Nb", "2m", 0.3511, 0, 0.6605], ["Nb", "2n", 0.3486, 0.5, 0.6567], ["Ru", "2j", 0.5, 0.2537, 0], ["Ru", "4o", 0.1363, 0.251, 0.3201]], "relaxed_in": "r²SCAN", "starting_structure": "a calculated one from the Alexandria database"}, "ground_state": {"method": "r²SCAN", "program": "dft", "energy_above_hull_meV_per_atom": 51, "magnetic_order": "none"}, "notes_on_the_results": {"notes": ["The gradients are for atoms at rest. Vzz is the tensor's principal value of largest size, in 10²¹ V/m², and η its asymmetry. C_Q is the size of eQVzz/h, for ⁹³Nb, which has spin 9/2 and Q = −320 mb (Stone, IAEA, INDC(NDS)-0833, 2021). A site's number counts its element's sites in the structure's order. None is given as a value, since a gradient at Nb didn't settle.", "At Nb1, Vzz = −1.70 at 52° to its shortest bond (to Ru) and η = 0.49, so ⁹³Nb has C_Q = 13.2 MHz and its highest NQR line at 2.15 MHz. A coarser mesh of k-points changes it by 7%.", "At Nb2, Vzz = −0.85 at 38° to its shortest bond (to Ru) and η = 0.28, so ⁹³Nb has C_Q = 6.57 MHz and its highest NQR line at 1.09 MHz. A coarser mesh of k-points changes it by 15%.", "The gradient at Nb3 didn't settle, since its Vzz of about −0.33 changes by 0.12 on a coarser mesh of k-points.", "By Löwdin's projections, Nb1's d orbitals hold 4.12 electrons, and dxy + dx²−y² − (dxz + dyz)/2 − dz² is 0.00, with z along the axis of Vzz; Nb2's d orbitals hold 4.15 electrons, and dxy + dx²−y² − (dxz + dyz)/2 − dz² is −0.01, with z along the axis of Vzz. These counts move charge from anions to cations, so they compare only between sites with like neighbours, and to about 0.03 electron. A positive imbalance makes Vzz more positive, but uneven p orbitals, which aren't counted, often outweigh it.", "Vzz at other sites: Sc −0.72, Ru1 +4.61, Ru2 +1.21.", "At another element's site that isn't called unsure, a coarser mesh of k-points may change the gradient by up to a quarter, or by 0.04 × 10²¹ V/m² where it is small."]}, "run_times": {"this_property": ["r²SCAN single point with electric field gradients, 2 runs (12 atoms): 15 s (480 k-points) and 29 s (980 k-points) on 16 vCPUs (AMD EPYC).", "r²SCAN single point (12 atoms, 480 k-points): 24 s on 16 vCPUs (AMD EPYC).", "Together these used 18 vCPU-minutes."]}}